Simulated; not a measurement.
{"series": "Ca on Li's site in different crystals", "what_changes": "the host, in order of its band gap", "about": "These values are gathered from the members' own records, and the series may have further members that aren't given here. A pair of members is compared in the methods that have both. The methods disagree on it if two put it in opposite orders, each by more than any stated margin, and it's otherwise too close to tell if one is within that margin. Signs are counted likewise. A percentage is null where the mean size is within the margin. Agreement between methods doesn't show that they're right.", "quantities": [{"quantity": "formation energy from the elements at 0 K, with the Fermi level in mid-gap, in eV", "methods_and_checks": ["The guest comes from its element at 0 K, and any atom that it replaces returns to its own, so no compound limits their chemical potentials. The Fermi level is in the middle of HSE06's gap, and each method has its own lowest charge there. The elements have r²SCAN's structures and magnetic orders in each method, but for weak moments and moves worth under 0.05 eV, and any change that r²SCAN found in a larger supercell is added in each. Unless it's noted otherwise, the r²SCAN and rev-vdW-DF2 values are VASP's, shifted by our DFT code's difference from it on single points in r²SCAN. The HSE06 value comes from the same code and supercells as its levels, with no dispersion forces. The rev-vdW-DF2 value comes from single points in VASP on r²SCAN's structures and spins, at each charge within 0.5 eV of the lowest in r²SCAN. HSE06's and rev-vdW-DF2's formation energies haven't been checked against measurements."], "members": [{"member": "LiNbO3 (R3c)", "note": "The shift of VASP's values is 0.27 eV downwards.", "r²SCAN": -2.54, "HSE06": -2.43, "rev-vdW-DF2": -2.44}, {"member": "LiTaO3 (R3c)", "r²SCAN": -2.22, "HSE06": -2.13, "rev-vdW-DF2": -2.11}], "agreement": {"margin": 0.1, "all methods": {"on_each_member's_sign": {"agree": 2, "disagree": 0}, "on_each_pair's_order": {"agree": 1, "disagree": 0}}, "HSE06 against r²SCAN": {"on_each_member's_sign": {"agree": 2, "disagree": 0}, "on_each_pair's_order": {"agree": 1, "disagree": 0}, "mean_difference": 0.1, "mean_absolute_difference_as_percent_of_the_mean_size": 4.2, "mean_absolute_difference_in_changes_between_members_as_percent_of_their_mean_size": 6.2}, "rev-vdW-DF2 against r²SCAN": {"on_each_member's_sign": {"agree": 2, "disagree": 0}, "on_each_pair's_order": {"agree": 1, "disagree": 0}, "mean_difference": 0.105, "mean_absolute_difference_as_percent_of_the_mean_size": 4.4, "mean_absolute_difference_in_changes_between_members_as_percent_of_their_mean_size": 3.1}}}]}